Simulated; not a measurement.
{"material": "amorphous SiO₂/largely crystalline HfO₂ with an oxide layer of Ce, at 10.9×10¹⁴ cations/cm²", "family": "thinner and thicker dipole layers between amorphous silica and largely crystalline hafnia", "design": {"dopant": "Ce", "codopant": null, "share": 50, "cations": 12}, "added_cations_1e14_per_cm2": {"Ce": 10.88}, "method": "Learned potentials made this structure. NEP89 quenched the two films, and PET-MAD relaxed them, and then, with every mass set to 25 u, melted the middle of the stack at 5000 K, held it at 3200 K for 4.5 ps, cooled it to 1400 K in 9 ps and then to 100 K, and relaxed it. r²SCAN at 500 eV (PAW, Γ point, dipole correction) then relaxed it for up to 12 steps, towards 0.12 eV/Å. Atoms tagged 0 stayed where the potentials put them, and those tagged 2 moved as one body. The undoped stacks' and crystalline oxides' values were calculated beforehand in the DFT code, with the same PAW files. A threshold shift is the vacuum step of a blank, which is the same stack with a layer of HfO₂, less this stack's. The blank's layer has as many cations as this one. What HSE06 adds to the blank is taken from a blank with eight. No cell was tested for whether bonds still join the silica to the hafnia.", "check_against_measurements": "At this dose the method failed its check. With La, Al and Y, mean shifts from the blank were 0.37 V off, where predicting no shift gives 0.29, though the three came out in the measured order. From the stack with no layer, which wasn't the check's zero, they were 0.20 V off. The measured values were interpolated or scaled from other doses, and the other elements and quantities are unchecked at this one. No measured shift was compared for Ce.", "limits": "There is no silicon channel, gate metal or fixed charge, and the layer was put at the interface by hand. The potentials have no explicit long-range electrostatics. PET-MAD's energies favour large dipoles more than r²SCAN's do, so it probably exaggerates differences between layers. The slab's free faces can set its gap. The melt's height is fixed by an assumed volume for each oxide, which the added thickness mostly repeats.", "note": "This is one small glass. Its step scatters from glass to glass by 0.6 to 1.2 V, depending on the layer, so only the mean of many is a prediction. A state's shares are as the DFT code divides it among the atoms, and another division would give other shares.", "zero_of_the_shifts": "The blank only adds HfO₂ to HfO₂, which should shift nothing, yet its vacuum step lies 0.41 ± 0.05 V from that of the stack with no layer, for an unknown cause. So the zero of these shifts is unsure by about that much, and those from the blank were mostly more negative than the measured ones.", "threshold_shift_of_all_cells_V": {"mean": -0.742, "standard_error": 0.063, "cells": 125, "mean_from_the_stack_with_no_layer": -0.341}, "r2SCAN": {"vacuum_step_hafnia_less_silica_eV": -1.274, "slab_gap_eV": 1.387, "highest_filled_state_shares": {"O": 0.95, "Si": 0.0, "Hf": 0.04, "Ce": 0.01}, "lowest_empty_state_shares": {"O": 0.03, "Si": 0.0, "Hf": 0.0, "Ce": 0.96}, "threshold_shift_V": -0.124, "largest_force_left_eV_per_angstrom": 0.094, "dopants": {"Ce": {"effective_coordination_number": 5.53, "oxygen_bond_angstrom": 2.263, "share_of_its_oxygens_on_Si": 0.24, "share_of_its_oxygens_on_Hf": 0.56}}, "Si_O_Si_bridges": 44, "oxygens_on_one_Si": 9, "O_O_bonds": 0}, "structure_from_the_learned_potentials": {"cell_angstrom": [10.5, 10.5, 31.0], "elements": "O Si O O O Si Si Si Si O O Si O O Si O O Si O O O Si O O O O O Si Si Si O O O O O Si O Si O Si O O O Si Si O O O Si Si O O Si O Si O O O O O O Si O O Si O O O O O O Si Hf O O Hf O Hf O Hf O O Hf O Hf O O O O O Hf Hf Hf O O Hf O O O Hf O Hf O Hf O O O O Hf Hf Hf Hf O Hf O O O Hf O O O O O Hf O Hf O O O O Hf O O O O Hf O O O O O Hf O O O Ce Ce Ce O Ce O Ce O Ce Ce Ce O O Ce O O O O O O O O O O O O O O Ce Ce O O Ce O O", "tags": "000101101000011110101101111000110100010111000001100111101000011001010111222211211122221111112221221122221111221112222112212122111112211121222211111111111111111111111111111111111111", "positions_angstrom": [[9.705, 2.914, 5.406], [5.353, 4.503, 6.816], [2.316, 9.972, 5.93], [6.182, 3.744, 10.738], [0.91, 6.389, 7.746], [10.308, 7.311, 10.716], [6.766, 9.946, 10.985], [0.956, 6.766, 6.147], [3.62, 6.968, 12.872], [6.154, 0.969, 8.012], [7.594, 1.298, 5.844], [10.492, 2.656, 8.556], [0.578, 3.699, 7.46], [7.367, 8.443, 10.842], [5.003, 2.688, 11.173], [1.323, 7.052, 10.192], [2.03, 9.978, 10.472], [9.18, 1.547, 6.182], [5.442, 9.952, 10.047], [6.654, 5.392, 6.437], [1.419, 4.608, 12.058], [2.346, 9.841, 12.097], [1.204, 1.643, 8.934], [3.223, 0.586, 12.586], [8.178, 6.004, 13.673], [5.094, 7.126, 13.54], [0.162, 4.83, 14.168], [7.882, 5.614, 7.443], [3.874, 9.891, 6.467], [2.011, 6.292, 8.932], [1.004, 9.917, 13.025], [6.592, 6.277, 10.109], [5.508, 2.968, 6.3], [3.645, 6.036, 11.516], [10.183, 0.298, 5.833], [0.75, 9.684, 6.396], [4.953, 0.424, 5.764], [7.973, 7.268, 9.795], [9.308, 1.839, 7.781], [2.753, 4.74, 11.117], [10.118, 0.25, 10.317], [3.618, 3.459, 11.514], [0.666, 5.363, 5.324], [6.073, 1.426, 6.446], [3.725, 6.947, 6.629], [9.153, 5.271, 6.598], [5.13, 4.514, 8.438], [2.317, 4.818, 9.558], [1.724, 4.736, 13.706], [10.303, 4.247, 6.139], [4.221, 5.457, 6.172], [9.658, 2.865, 9.977], [0.953, 0.084, 9.407], [7.652, 0.746, 10.49], [6.335, 4.802, 9.528], [3.804, 10.355, 8.031], [8.963, 9.534, 13.599], [2.442, 7.147, 5.693], [4.506, 8.368, 6.392], [0.769, 9.697, 8.029], [0.193, 8.203, 5.93], [10.414, 8.822, 13.478], [6.519, 10.059, 12.591], [7.91, 7.113, 8.093], [4.909, 0.551, 8.981], [9.124, 6.102, 10.703], [7.689, 4.542, 8.664], [4.53, 1.823, 9.882], [3.37, 6.848, 8.226], [3.063, 8.42, 12.424], [9.461, 8.174, 9.676], [9.114, 1.434, 10.738], [0.76, 6.548, 25.238], [0.752, 2.546, 23.67], [0.76, 5.071, 23.854], [4.258, 1.294, 25.25], [2.491, 1.279, 21.803], [2.508, 10.35, 20.352], [2.51, 5.397, 25.67], [0.651, 2.384, 21.532], [4.562, 5.126, 15.525], [7.633, 8.808, 19.765], [6.008, 3.957, 24.144], [6.01, 0.146, 25.676], [0.756, 1.291, 25.249], [7.756, 10.324, 23.855], [6.829, 3.066, 19.827], [4.254, 0.92, 19.989], [9.554, 8.905, 21.926], [5.854, 6.339, 21.576], [5.861, 4.842, 20.098], [4.288, 2.299, 21.565], [7.759, 6.547, 25.24], [4.255, 7.794, 23.662], [0.758, 10.326, 23.848], [2.549, 4.958, 20.452], [2.507, 2.588, 25.624], [7.753, 2.547, 23.664], [7.585, 3.5, 13.492], [9.542, 10.238, 20.272], [6.011, 7.837, 25.618], [7.758, 1.295, 25.248], [4.259, 10.322, 23.861], [2.508, 3.955, 24.148], [9.417, 3.622, 21.913], [2.58, 9.002, 21.97], [9.704, 2.007, 14.821], [6.024, 1.132, 21.801], [6.008, 9.209, 24.146], [9.507, 9.212, 24.134], [9.753, 2.989, 16.586], [0.92, 8.213, 18.216], [2.22, 9.957, 18.286], [4.259, 6.542, 25.245], [2.502, 7.84, 25.615], [9.501, 2.591, 25.626], [7.754, 7.797, 23.655], [0.839, 7.524, 21.576], [4.267, 8.928, 19.894], [9.509, 5.402, 25.668], [4.258, 5.071, 23.855], [0.716, 0.933, 20.043], [9.509, 7.842, 25.605], [4.274, 7.624, 21.458], [4.255, 2.543, 23.665], [2.507, 9.208, 24.14], [7.818, 0.809, 19.965], [2.473, 3.748, 22.082], [9.815, 6.314, 21.272], [5.987, 3.723, 22.017], [6.001, 10.231, 20.286], [9.51, 0.147, 25.666], [6.008, 5.395, 25.668], [9.478, 1.13, 21.815], [0.962, 3.775, 19.99], [7.761, 2.3, 21.531], [2.504, 0.145, 25.669], [4.075, 3.664, 20.076], [7.758, 5.074, 23.852], [0.76, 7.796, 23.651], [6.005, 2.588, 25.619], [9.506, 3.959, 24.149], [2.566, 6.434, 21.837], [9.753, 9.63, 18.186], [8.309, 4.268, 16.147], [9.098, 4.393, 12.436], [3.933, 1.806, 14.164], [7.936, 1.214, 14.199], [4.15, 6.165, 19.706], [7.814, 7.304, 21.391], [9.811, 7.027, 17.751], [7.765, 9.158, 17.324], [6.902, 9.818, 15.316], [7.018, 8.249, 13.823], [4.152, 6.062, 17.34], [9.815, 5.08, 19.226], [5.34, 7.81, 17.171], [5.475, 2.078, 12.578], [9.698, 6.253, 15.678], [0.32, 4.61, 17.023], [8.233, 1.296, 16.756], [0.178, 8.014, 14.864], [2.56, 7.641, 17.147], [0.824, 8.896, 20.119], [5.936, 8.926, 21.94], [1.295, 6.472, 19.508], [3.773, 0.376, 15.644], [9.131, 1.997, 12.239], [5.741, 4.62, 17.97], [9.072, 3.143, 18.475], [6.044, 10.484, 18.123], [2.478, 3.459, 14.312], [7.709, 5.732, 19.784], [6.825, 2.371, 17.806], [6.466, 4.667, 14.94], [2.557, 6.147, 13.851], [10.429, 7.707, 12.271], [4.051, 9.554, 17.292], [6.031, 2.558, 15.482], [7.824, 7.45, 15.838]]}, "structure_after_r2SCAN": {"cell_angstrom": [10.5, 10.5, 31.0], "elements": "O Si O O O Si Si Si Si O O Si O O Si O O Si O O O Si O O O O O Si Si Si O O O O O Si O Si O Si O O O Si Si O O O Si Si O O Si O Si O O O O O O Si O O Si O O O O O O Si Hf O O Hf O Hf O Hf O O Hf O Hf O O O O O Hf Hf Hf O O Hf O O O Hf O Hf O Hf O O O O Hf Hf Hf Hf O Hf O O O Hf O O O O O Hf O Hf O O O O Hf O O O O Hf O O O O O Hf O O O Ce Ce Ce O Ce O Ce O Ce Ce Ce O O Ce O O O O O O O O O O O O O O Ce Ce O O Ce O O", "tags": "000101101000011110101101111000110100010111000001100111101000011001010111222211211122221111112221221122221111221112222112212122111112211121222211111111111111111111111111111111111111", "positions_angstrom": [[9.705, 2.914, 5.406], [5.353, 4.503, 6.816], [2.316, 9.972, 5.93], [6.174, 3.735, 10.719], [0.91, 6.389, 7.746], [10.3, 7.358, 10.683], [6.769, 9.967, 10.892], [0.956, 6.766, 6.147], [3.592, 7.057, 12.686], [6.154, 0.969, 8.012], [7.594, 1.298, 5.844], [10.492, 2.656, 8.556], [0.578, 3.699, 7.46], [7.37, 8.456, 10.839], [5.007, 2.681, 11.182], [1.314, 7.055, 10.189], [1.989, 9.968, 10.445], [9.18, 1.547, 6.182], [5.448, 9.904, 9.977], [6.654, 5.392, 6.437], [1.38, 4.652, 11.977], [2.338, 9.922, 12.054], [1.204, 1.643, 8.934], [3.126, 0.738, 12.487], [8.053, 6.143, 13.438], [5.107, 7.054, 13.28], [0.023, 5.103, 14.017], [7.882, 5.614, 7.443], [3.874, 9.891, 6.467], [2.011, 6.292, 8.932], [1.046, 9.9, 13.054], [6.605, 6.273, 10.122], [5.508, 2.968, 6.3], [3.597, 6.064, 11.384], [10.183, 0.298, 5.833], [0.75, 9.684, 6.396], [4.953, 0.424, 5.764], [7.987, 7.271, 9.778], [9.308, 1.839, 7.781], [2.729, 4.732, 11.06], [10.109, 0.287, 10.333], [3.632, 3.493, 11.54], [0.666, 5.363, 5.324], [6.073, 1.426, 6.446], [3.725, 6.947, 6.629], [9.153, 5.271, 6.598], [5.13, 4.514, 8.438], [2.291, 4.787, 9.507], [1.588, 4.986, 13.599], [10.303, 4.247, 6.139], [4.221, 5.457, 6.172], [9.656, 2.89, 9.966], [0.926, 0.092, 9.393], [7.641, 0.768, 10.416], [6.33, 4.805, 9.52], [3.804, 10.355, 8.031], [8.884, 9.749, 13.337], [2.442, 7.147, 5.693], [4.506, 8.368, 6.392], [0.769, 9.697, 8.029], [0.193, 8.203, 5.93], [10.293, 8.948, 13.397], [6.416, 10.133, 12.469], [7.91, 7.113, 8.093], [4.909, 0.551, 8.981], [9.134, 6.135, 10.646], [7.689, 4.542, 8.664], [4.522, 1.801, 9.91], [3.37, 6.848, 8.226], [3.192, 8.564, 12.302], [9.451, 8.226, 9.652], [9.089, 1.468, 10.712], [-0.046, 6.93, 25.018], [-0.055, 2.928, 23.45], [-0.047, 5.453, 23.634], [3.451, 1.676, 25.03], [1.69, 1.631, 21.569], [1.705, 10.709, 20.127], [1.703, 5.78, 25.45], [-0.136, 2.739, 21.314], [4.332, 5.638, 15.346], [6.864, 9.133, 19.588], [5.201, 4.339, 23.924], [5.203, 0.528, 25.457], [-0.05, 1.673, 25.03], [6.949, 10.707, 23.636], [6.098, 3.427, 19.646], [3.471, 1.259, 19.749], [8.766, 9.267, 21.704], [5.056, 6.691, 21.416], [5.088, 5.174, 19.966], [3.489, 2.642, 21.35], [6.952, 6.929, 25.021], [3.448, 8.177, 23.443], [-0.049, 10.708, 23.629], [1.77, 5.319, 20.245], [1.7, 2.97, 25.404], [6.947, 2.93, 23.444], [7.41, 3.648, 13.384], [8.765, 10.581, 20.049], [5.204, 8.219, 25.398], [6.951, 1.678, 25.028], [3.452, 10.704, 23.641], [1.701, 4.338, 23.928], [8.608, 3.991, 21.649], [1.782, 9.362, 21.739], [9.431, 2.235, 14.81], [5.226, 1.484, 21.581], [5.201, 9.591, 23.926], [8.7, 9.594, 23.914], [9.18, 3.193, 16.558], [0.214, 8.508, 18.019], [1.428, 10.285, 18.053], [3.452, 6.924, 25.025], [1.695, 8.222, 25.395], [8.694, 2.974, 25.406], [6.947, 8.179, 23.436], [0.059, 7.886, 21.37], [3.48, 9.274, 19.667], [8.702, 5.784, 25.448], [3.451, 5.453, 23.635], [-0.076, 1.298, 19.796], [8.702, 8.225, 25.385], [3.483, 7.974, 21.256], [3.448, 2.926, 23.445], [1.7, 9.59, 23.92], [7.037, 1.15, 19.757], [1.679, 4.107, 21.859], [9.023, 6.673, 21.087], [5.173, 4.072, 21.803], [5.229, 10.587, 20.08], [8.703, 0.53, 25.446], [5.202, 5.778, 25.449], [8.707, 1.475, 21.595], [0.178, 4.138, 19.802], [6.985, 2.631, 21.333], [1.697, 0.528, 25.449], [3.291, 4.009, 19.861], [6.951, 5.457, 23.633], [-0.046, 8.179, 23.432], [5.198, 2.97, 25.399], [8.7, 4.341, 23.929], [1.784, 6.788, 21.639], [8.954, 9.888, 17.97], [7.862, 4.546, 15.931], [8.98, 4.442, 12.38], [3.704, 2.044, 14.082], [7.708, 1.334, 14.063], [3.397, 6.515, 19.512], [7.013, 7.671, 21.233], [9.084, 7.316, 17.549], [7.041, 9.096, 17.199], [6.844, 9.957, 15.162], [6.969, 8.342, 13.581], [3.616, 6.357, 17.148], [8.985, 5.412, 19.142], [4.85, 8.171, 17.107], [5.47, 2.092, 12.596], [9.312, 6.363, 15.548], [-0.247, 4.844, 16.917], [7.599, 1.738, 16.498], [-0.196, 8.194, 14.845], [1.94, 7.909, 17.073], [0.04, 9.254, 19.899], [5.136, 9.286, 21.718], [0.512, 6.832, 19.342], [3.367, 0.66, 15.585], [9.03, 2.061, 12.2], [5.023, 4.916, 17.853], [8.33, 3.452, 18.37], [5.349, 10.788, 17.912], [2.357, 3.792, 14.322], [6.906, 6.122, 19.597], [6.122, 2.624, 17.633], [6.124, 5.022, 14.615], [2.412, 6.407, 13.651], [10.361, 7.786, 12.234], [3.362, 9.86, 17.229], [5.411, 2.972, 15.349], [7.194, 7.356, 15.543]]}, "run_times": ["melt and quench of 2 cells with the learned potential PET-MAD, 64 runs (180 atoms): 2,544 to 5,465 s each on 4 vCPUs (AMD EPYC, Intel Xeon).", "r²SCAN relaxation, 127 runs (180 atoms): 558 to 12,392 s each on 16 vCPUs (AMD EPYC, Intel Xeon).", "HSE06 single point, 4 runs (180 atoms): 775 to 987 s each on 16 vCPUs (AMD EPYC, Intel Xeon)."]}